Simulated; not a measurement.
{"formula": "K2SrCuCl5", "space_group": "Cmc2_1", "property": "spin–orbit splittings at the band edges", "method": {"name": "r²SCAN with spin–orbit coupling", "program": "dft", "known_error": "In our tests on 11 semiconductors with no atom heavier than tellurium, r²SCAN's split-off energies were typically 5% under the measured ones (in Carrier and Wei, arXiv:cond-mat/0403409), while its gaps are usually too narrow, and its spin splittings have had only one test against measurement (Sakano et al., arXiv:1205.3005)."}, "notes": ["The bands, and so the gap, were made self-consistent with spin–orbit coupling, with no atom moved.", "Coordinates of k are in the reciprocal axes of the conventional cell.", "The remaining notes are on the crystal's structure and ground state.", "r²SCAN binds monovalent Cu in halides too weakly against divalent Cu and the metal, by 0.3 to 0.5 eV for each Cu atom in our tests against measurement. So it makes the real CuCl, CuBr and CuI unstable, and halides with less Cu too stable.", "r²SCAN+rVV10 puts Cu's and Ag's filled d levels too high, so such a compound's gap is typically 1 to 2 eV too narrow, and can close."], "structure": {"cell": {"a": 4.144, "b": 17.833, "c": 12.85}, "sites": [["K", "4a", 0, 0.109, 0], ["K", "4a", 0, 0.1217, 0.344], ["Sr", "4a", 0, 0.1892, 0.656], ["Cu", "4a", 0, 0.4546, 0.2659], ["Cl", "4a", 0, 0.0284, 0.6831], ["Cl", "4a", 0, 0.2955, 0.0034], ["Cl", "4a", 0, 0.3197, 0.3131], ["Cl", "4a", 0, 0.3468, 0.6713], ["Cl", "4a", 0, 0.4923, 0.9264]], "relaxed_in": "r²SCAN+rVV10", "starting_structure": "a calculated one from the Alexandria database"}, "values": {"r²SCAN_gap_without_the_coupling_eV": 2.71, "r²SCAN_gap_with_the_coupling_eV": 2.67, "valence_top_at": "zone-boundary point k = (0, 1, 0)", "conduction_bottom_at": "Γ", "valence_spin_splitting_meV": 0, "valence_spin_splitting_coefficient_α_eV_Å": 0.09, "conduction_spin_splitting_meV": 0, "conduction_spin_splitting_coefficient_α_eV_Å": "under 0.05"}, "ground_state": {"method": "r²SCAN+rVV10", "program": "dft", "energy_above_hull_meV_per_atom": 33, "magnetic_order": "none"}, "notes_on_the_results": {"notes": ["Without the coupling, neither edge is a threefold level that lies clear of the other bands, so no split-off energy is given.", "Spins at the valence edge: the band's two branches lie within 1 meV of each other. Near the zone-boundary point k = (0, 1, 0) they part by 2αk, with a linear coefficient α of 0.09 eV Å along [1 0 0] and next to nothing across it. The spins keep mostly to one axis, along [0 1 0]. Their component along it makes up 100% of their squared length, with each direction of k weighted by its splitting squared. Rashba's pattern makes up 50% of the spins' squared length, with the same weights.", "Spins at the conduction edge: the band's two branches lie within 1 meV of each other. Near Γ they have no splitting that is linear in k, or one with a coefficient under 0.05 eV Å. The fit gives about 0.018, which is too small to be resolved here."]}, "run_times": {"this_property": ["r²SCAN single point (18 atoms, 24 k-points): 21 s on 4 vCPUs (Intel Xeon).", "r²SCAN single point (18 atoms, 120 k-points): 23 s on 16 vCPUs (Intel Xeon).", "r²SCAN single point with band energies (18 atoms, 24 k-points, bands at 48 k-points): 24 s on 16 vCPUs (Intel Xeon).", "r²SCAN single point with band energies (18 atoms, 24 k-points, bands at 8 k-points): 28 s on 4 vCPUs (Intel Xeon).", "r²SCAN+SOC single point with band energies (18 atoms, 24 k-points, with a search for the band edges over many further k-points): 2.2 min on 16 vCPUs (Intel Xeon).", "Together these used 50 vCPU-minutes."]}}